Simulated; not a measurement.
{"formula": "In3AlAs4", "space_group": "P-43m", "property": "a dopant's or impurity's charge states, levels and formation energy", "of": {"defect": "interstitial Ag"}, "series": ["Guests between the atoms in In3AlAs4 (P-43m)", "Ag between the atoms in different crystals"], "results": {"r²SCAN+rVV10": {"method": {"name": "r²SCAN+rVV10 supercell at one k-point, searched from several starting structures in PBEsol, corrected for its size, and set against HSE06's band edges, with the energies of the states that are stable or nearly so from a larger supercell of 96 atoms at four k-points", "program": "VASP 6.6.1 for the supercells and the alignment of the band edges, and our DFT code for the host's permittivities, gap in HSE06 and competing phases, with our own scripts for the search, the relaxations and the size correction", "known_error": "As it's run here, against 10 measured levels of interstitials (all in Si or Ge), this method was 0.08 eV off on average, or 7% of the gap (18% at worst), where guessing mid-gap is 27% off. Any that it didn't find in the gap (2) count as at its edge. That passed our mark. As it's run here, against 33 measured levels of 4d and 5d metals on a site (21 in Si or Ge), this method was 0.18 eV off on average, or 14% of the gap (35% at worst), and mostly too high, where guessing mid-gap is 26% off. Any that it didn't find in the gap (5) count as at its edge. That passed our mark. The tests of the method as it's run here weren't blind: the calculation, and our rules for which values count, were refined after results on those cases had been seen, though nothing was fitted to them. Formation energies were checked only for 8 interstitial 3d metals in Si, and were 0.43 eV (16%) from measured ones on average, and mostly too low.", "formation_energies": "They are VASP's, all lowered by 0.04 eV, which is our DFT code's difference from it on single points at a charge of +1, each with its own elements. That is because VASP's PAW files here are lighter."}, "values": {"host_band_gap_in_HSE06_eV": 1.04, "stable_charges": [1, 0], "transition_levels": [{"charges": "+1/0", "rests_on": "a hydrogen-like model with r²SCAN's band mass", "above_valence_band_eV": 1.03, "below_conduction_band_eV": 0.0, "kind": "shallow donor"}], "formation_energy_with_fermi_level_at_valence_band_top_eV": {"+1": 0.65, "0": 1.69}, "formation_energy_with_fermi_level_in_mid_gap_eV": 1.17, "growth_for_these_energies": {"favours_the_defect": "most", "chemical_potentials_from_elements_at_0_K_eV": {"Ag": 0.0}, "in_equilibrium_with": ["elemental Ag"]}}, "bader_charges": {"method": "Bader's partition of r²SCAN+rVV10's density in our DFT code, on VASP's structures and spins, in units of e. They are usually much smaller than formal charges.", "by_the_cell's_charge": {"+1": {"guest": 0.08, "nearest_neighbours": [{"element": "In", "count": 4, "mean_charge": 0.84, "in_the_perfect_crystal": 0.84}, {"element": "Al", "count": 2, "mean_charge": 2.07, "in_the_perfect_crystal": 2.08}, {"element": "As", "count": 4, "mean_charge": -1.11, "in_the_perfect_crystal": -1.15}]}}}, "second_code": {"method": "Our DFT code repeated the stable states in r²SCAN+rVV10 as single points on VASP's structures and spins, with its own PAW files and its own energies of the elements. It then searched each for a lower electronic state, with the spin free and the atoms held. The structures, the band edges, any change in a larger supercell and any hydrogen-like estimate are taken from the first calculation, so those aren't checked.", "formation_energy_from_the_elements_in_mid_gap": {"VASP_eV": 1.21, "dft_eV": 1.17, "difference_as_percent": -3.0}, "search_by_charge": {"+1": "It found no state more than 0.05 eV lower."}}}, "HSE06": {"method": {"name": "HSE06 supercell at one k-point, with the atoms relaxed from where r²SCAN+rVV10 left them after a search in PBEsol, and corrected for its size, with r²SCAN+rVV10's changes of energy in a larger supercell of 96 atoms at four k-points", "program": "Our DFT code, after the semilocal runs in VASP 6.6.1, with our own scripts for the search, the relaxations and the size correction", "known_error": "As it's run here, against 9 measured levels of interstitials (all in Si or Ge), this method was 0.13 eV off on average, or 12% of the gap (28% at worst), where guessing mid-gap is 26% off. Any that it didn't find in the gap (2) count as at its edge. That missed our pass mark, since it lacked over a fifth of the levels. It gave no value for 1 more. As it's run here, against 33 measured levels of 4d and 5d metals on a site (21 in Si or Ge), this method was 0.12 eV off on average, or 10% of the gap (32% at worst), and mostly too high, where guessing mid-gap is 26% off. Any that it didn't find in the gap (6) count as at its edge. That passed our mark. The tests of the method as it's run here weren't blind: the calculation, and our rules for which values count, were refined after results on those cases had been seen, though nothing was fitted to them."}, "values": {"host_band_gap_eV": 1.04, "stable_charges": [1, 0], "transition_levels": [{"charges": "+1/0", "rests_on": "a hydrogen-like model with r²SCAN's band mass", "above_valence_band_eV": 1.04, "below_conduction_band_eV": 0.0, "kind": "shallow donor"}]}}, "DD-RSH-CAM": {"method": {"name": "DD-RSH-CAM supercell at one k-point, with the atoms relaxed from where r²SCAN+rVV10 left them after a search in PBEsol, and corrected for its size, with r²SCAN+rVV10's changes of energy in a larger supercell of 96 atoms at four k-points", "program": "Our DFT code, after the semilocal runs in VASP 6.6.1, with our own scripts for the search, the relaxations and the size correction", "known_error": "As it's run here, against 9 measured levels of interstitials (all in Si or Ge), this method was 0.23 eV off on average, or 20% of the gap (54% at worst), and mostly too high, where guessing mid-gap is 26% off. Any that it didn't find in the gap (2) count as at its edge. That missed our pass mark, since it lacked over a fifth of the levels. It gave no value for 1 more. As it's run here, against 31 measured levels of 4d and 5d metals on a site (21 in Si or Ge), this method was 0.17 eV off on average, or 13% of the gap (32% at worst), and mostly too high, where guessing mid-gap is 25% off. Any that it didn't find in the gap (6) count as at its edge. That passed our mark. It gave no value for 2 more. The tests of the method as it's run here weren't blind: the calculation, and our rules for which values count, were refined after results on those cases had been seen, though nothing was fitted to them."}, "values": {"host_band_gap_eV": 1.15, "stable_charges": [1, 0], "transition_levels": [{"charges": "+1/0", "rests_on": "a hydrogen-like model with r²SCAN's band mass", "above_valence_band_eV": 1.15, "below_conduction_band_eV": 0.0, "kind": "shallow donor"}]}}}, "agreement": "The functionals r²SCAN+rVV10, HSE06 and DD-RSH-CAM agree that this defect can turn positive (a donor level), and that it is stable at a charge of +1 and 0. A level counts here however deep it is, and needn't dope the crystal. The one level that can be compared is (+1/0): r²SCAN+rVV10, HSE06 and DD-RSH-CAM make it shallow by the same hydrogen-like model, and differ by 1% of the gap. These results aren't independent: the hybrids start from r²SCAN+rVV10's structures and spins, or from each other's, and try no other charge, and r²SCAN+rVV10 takes HSE06's band edges.", "formation_energy_from_the_elements_in_mid_gap": {"about": "The guest comes from its element at 0 K, and any atom that it replaces returns to its own, so no compound limits their chemical potentials. The Fermi level is in the middle of HSE06's gap, and each method has its own lowest charge there. The elements have r²SCAN's structures and magnetic orders in each method, but for weak moments and moves worth under 0.05 eV, and any change that r²SCAN found in a larger supercell is added in each. Unless it's noted otherwise, the r²SCAN and rev-vdW-DF2 values are VASP's, shifted by our DFT code's difference from it on single points in r²SCAN. The HSE06 value comes from the same code and supercells as its levels, with no dispersion forces. The rev-vdW-DF2 value comes from single points in VASP on r²SCAN's structures and spins, at each charge within 0.5 eV of the lowest in r²SCAN. HSE06's and rev-vdW-DF2's formation energies haven't been checked against measurements.", "r²SCAN+rVV10": {"program": "VASP, shifted towards our DFT code", "charge": 1, "energy_eV": 1.17}, "HSE06": {"program": "our DFT code", "charge": 1, "energy_eV": 1.08, "by_charge_with_fermi_level_at_valence_band_top_eV": {"+1": 0.56}}, "rev-vdW-DF2": {"program": "VASP, shifted towards our DFT code", "charge": 1, "energy_eV": 1.16}, "agreement": {"on_the_sign": "they agree", "spread_eV": 0.09, "spread_as_percent_of_the_mean_size": 8}}, "explaining_quantities": {"about": "These are for the first supercell, and the charges that came out stable, except those whose energy is only an estimate. Each functional relaxes from the last one's structure, and stops once it's predicted to gain under 8 meV more (16 in r²SCAN, after its first step), so distances may be a few hundredths of an Å off its own minimum, or still the last one's. One k-point can split bonds that should be equal, by as much as 6% for a soft centre in a narrow gap, and so a splitting of that size doesn't show a real distortion. A guest's move off its site may be false too. Orbitals are Kohn–Sham ones at the supercell's one k-point, which misses the band edges, and count from that functional's own valence-band top with no correction for the cell's charge, so they aren't transition levels. The nearest atoms needn't all be bonded.", "host_band_edges_on_r²SCAN+rVV10's_structure_with_the_mean_potentials_aligned": {"r²SCAN+rVV10": {"valence_band_top_eV": 0.0, "conduction_band_bottom_eV": 0.74}, "HSE06": {"valence_band_top_eV": -0.17, "conduction_band_bottom_eV": 0.87}}, "host_static_permittivity_in_r²SCAN_principal_values": [13.6, 13.6, 13.6], "r²SCAN+rVV10": {"moments_and_shares": "within VASP's atomic spheres", "by_charge": {"+1": {"no_atom_moved_in_this_functional": true, "nearest_atoms_Å": {"As": [2.65, 2.65, 2.66, 2.67], "Al": [3.0, 3.04], "In": [3.03, 3.03, 3.04, 3.05]}, "largest_move_of_a_host_atom_Å": 0.15, "the_cell's_moment_μB": 0, "highest_filled_orbital": {"eV": -0.46, "percent_on_the_guest": 4}, "lowest_empty_orbital": {"eV": 1.76, "percent_on_the_guest": 14}}}}, "HSE06": {"moments_and_shares": "Hirshfeld's and Voronoi's, in our DFT code", "by_charge": {"+1": {"nearest_atoms_Å": {"As": [2.65, 2.65, 2.66, 2.67], "Al": [3.01, 3.04], "In": [3.04, 3.04, 3.05, 3.06]}, "largest_move_of_a_host_atom_Å": 0.14, "the_cell's_moment_μB": 0, "highest_filled_orbital": {"eV": -0.51, "percent_on_the_guest": 2}, "lowest_empty_orbital": {"eV": 2.15, "percent_on_the_guest": 10}}}}, "DD-RSH-CAM": {"moments_and_shares": "Hirshfeld's and Voronoi's, in our DFT code", "by_charge": {"+1": {"nearest_atoms_Å": {"As": [2.66, 2.66, 2.66, 2.67], "Al": [3.01, 3.04], "In": [3.04, 3.05, 3.05, 3.06]}, "largest_move_of_a_host_atom_Å": 0.14, "the_cell's_moment_μB": 0, "highest_filled_orbital": {"eV": -0.5, "percent_on_the_guest": 2}, "lowest_empty_orbital": {"eV": 2.23, "percent_on_the_guest": 10}}}}}, "structure": {"host": {"relaxed_in": "r²SCAN+rVV10", "relaxed_by": "our DFT code", "cell": {"a": 5.973}, "sites": [["In", "3c", 0, 0.5, 0.5], ["Al", "1a", 0, 0, 0], ["As", "4e", 0.2392, 0.2392, 0.2392]], "starting_structure": "an ordered model of a disordered alloy, made by putting other elements into a structure from the Materials Project or the Crystallography Open Database and relaxing it with the learned potential PET-OMat"}, "defect_in_r²SCAN+rVV10": {"supercell_vectors_Å": [[-5.973, -5.973, 5.973], [-5.973, 5.973, 5.973], [-5.973, 0.0, -11.945]], "the_16_nearest_atoms_from_the_guest_by_charge_Å": {"+1": [["As", 1.61, -1.49, 1.48], ["As", 1.61, 1.48, -1.5], ["As", -1.64, 1.48, 1.48], ["As", -1.64, -1.48, -1.49], ["Al", 3.0, 0.01, 0.01], ["In", -0.02, 3.03, -0.01], ["In", -0.01, 0.0, 3.03], ["Al", -3.04, 0.01, -0.02], ["In", -0.02, -3.04, -0.01], ["In", -0.03, 0.01, -3.05], ["As", 4.4, 1.44, 1.44], ["As", 4.42, -1.41, -1.4], ["As", -4.46, -1.42, 1.39], ["As", -4.44, 1.44, -1.45], ["As", 1.55, 4.54, 1.44], ["As", 1.55, 1.44, 4.54]]}}}, "notes": {"on all the methods": ["Charges from +3 to −1 were calculated, in a supercell of 48 atoms whose images lie 10.3 Å apart. There, at one mean-value k-point, away from Γ, VASP relaxed 46 defect structures with PBEsol, and then, with r²SCAN+rVV10, the best at each charge that the defect held. A relaxation stops, often at its first step in the second functional, once it is predicted to gain under 4 meV more in the first or 8 meV in the second (16 after its first step), and that gain is counted. One that runs out of steps may have up to 50 meV left. The size correction (after Kumagai and Oba) uses a static permittivity of 13.6. Of the structures in PBEsol, 24 began from random places, at a charge of +1. An earlier best structure at each such charge was also relaxed further in PBEsol, towards a tolerance of 0.2 meV. Where PBEsol left other forms near the best there, the lowest few were relaxed in r²SCAN+rVV10 too. Last, two in PBEsol began from the best structure of a nearby charge. That stage found no clearly lower state that is counted. Since the first supercell's size can decide between close structures, one more of them, at a charge of +1, was relaxed in r²SCAN+rVV10 in a larger one too. No clearly lower state came of that.", "Only its likeliest places and some random ones were calculated, so a lower one may have been missed.", "A guest that takes a host atom's site, and leaves that atom between the others, can count as this defect too, but the search often misses such forms. The values aren't compared with those of the two as separate defects, which may cost less.", "Only the nearest neighbours are listed, so longer bonds may be left out.", "Every value leaves out spin–orbit coupling, which in r²SCAN+rVV10 narrows the host's gap by 0.10 eV (14%).", "The host was relaxed with its symmetry kept. On a coarser k-mesh that both codes took, VASP's gap with the supercell's PAW files differs from our DFT code's in HSE06 by −0.013 eV (−1.3%), and in DD-RSH-CAM by −0.074 eV (−6.4%). The conduction-band bottom is set by our DFT code's gap, so depths below it from VASP's cells would change by as much against VASP's own.", "DD-RSH-CAM's share of exact exchange comes from the electronic permittivity in r²SCAN, and wasn't made self-consistent. Fitted to the screening in the random-phase approximation on r²SCAN's bands, its inverse range is 1.17 Å⁻¹.", "The search can still miss a lower structure. In 91 settled defects of a random sample, twelve further random starting structures at each charge that they held lowered the least energy at some Fermi level by over 0.1 eV in 11, in r²SCAN's first supercell. The median of those falls was 0.4 eV (17% of the gap), and the largest 1.9 eV. Counting unstable charges too, 27 of 424 states fell by over 0.1 eV. This record's search had one more round than was tested there, and how often that still misses a structure wasn't measured.", "To scale any error here, 0.1 eV is 9.6% of this crystal's gap in HSE06. The tests and other runs of ours that the methods' notes cite mostly used earlier builds of the programs."], "on r²SCAN+rVV10": ["Aligned by the mean electrostatic potential, HSE06's valence-band top lies 0.17 eV below r²SCAN+rVV10's, and its conduction-band bottom 0.13 eV above r²SCAN+rVV10's, whose gap is 0.74 eV with the supercell's settings. Unless it is said below, a deep level stays put while those edges move, so its depth changes by that edge's shift.", "With r²SCAN+rVV10, VASP also relaxed the states that are stable or nearly so in a larger supercell, of 96 atoms whose images lie 14.6 Å apart, and corrected them likewise. That changed their energies by 0.00 eV at +1. In that cell they and the perfect crystal were last relaxed with four k-points in place of one, which by itself changed their energies by up to 0.01 eV. The results include those changes, while the structures are the first cell's. Any other charge takes the change of the nearest one that was repeated. Counting from the valence-band top, the first cell alone gave (+1/0) shallow, under 0.01 eV from the conduction-band bottom by a hydrogen-like model.", "The level (+1/0) is shallow: no deeper state of its electron was found by a search that began in PBEsol, and a hydrogen-like model with a calculated band mass of 0.076 free-electron masses binds it by under 0.01 eV.", "At a charge of +1, it has 4 As at 2.66 Å, 2 Al at 3.00 to 3.04 Å and 4 In at 3.04 Å.", "Where Ag has a partly filled d or f shell, its levels are less sure, since r²SCAN misplaces such a shell.", "With the Fermi level at the valence-band top, the formation energy is 4.18 eV at a charge of −1. By these runs that charge is never stable, and in a larger cell the defect may not keep it.", "The chemical potentials rest on energies at 0 K in r²SCAN+rVV10, by our DFT code, of the elements, the host and any competing phases, each relaxed within its symmetry and searched for lower magnetic states in small cells. Those phases were picked from lists of known and predicted crystals by earlier calculations and learned potentials' estimates, so one may have been missed. Unmeasured cells that seem to be only the host with a little of the guest weren't counted."], "on HSE06": ["Our DFT code then relaxed the perfect cell and three of the defect's structures in HSE06, on the same lattice but without dispersion forces. The perfect cell's atoms hardly moved. The valence-band top and the gap of 1.04 eV are HSE06's by our DFT code for the crystal's own cell, whose atoms were relaxed likewise, but on a k-mesh and with its symmetry kept. That hardly changed the gap.", "At each structure's end our DFT code searched for a lower electronic state, with the net spin free. The atoms were held in that search, so it can miss a state that is lower only once they have moved. For the states that count it found none more than 0.03 eV lower.", "With r²SCAN+rVV10, VASP also relaxed the states that are stable or nearly so in a larger supercell, of 96 atoms whose images lie 14.6 Å apart, and corrected them likewise. That changed their energies by 0.00 eV at +1. In that cell they and the perfect crystal were last relaxed with four k-points in place of one, which by itself changed their energies by up to 0.01 eV. HSE06 wasn't run in that cell, and its energies at those charges are given the same changes. Any other charge takes the change of the nearest one that was repeated.", "As the Fermi level rises through the gap, the defect's charge goes from +1 to 0. (+1/0) is shallow: no deeper state of its electron was found, and a hydrogen-like model with a calculated band mass of 0.076 free-electron masses binds it by under 0.01 eV. No negative state was found to be stable in the gap.", "Counting from the valence-band top, the study from r²SCAN+rVV10's energies, in the same gap, has (+1/0) shallow, under 0.01 eV from the conduction-band bottom by a hydrogen-like model.", "At a charge of +1, it has 4 As at 2.66 Å, 2 Al at 3.01 to 3.04 Å and 4 In at 3.05 Å.", "The defect's own relaxation in HSE06 gained 0.01 eV at +1, 0.01 eV at 0 and 0.02 eV at −1.", "Where Ag has a partly filled d or f shell, its levels are less sure, since its starting structures and spins come from semilocal functionals, and a hybrid too can misplace such a shell.", "A shallow level's depth isn't the hybrid's own, since the model takes the mass and permittivity that the study in r²SCAN used."], "on DD-RSH-CAM": ["Our DFT code then relaxed the perfect cell and three of the defect's structures in DD-RSH-CAM, on the same lattice but without dispersion forces. The perfect cell's atoms hardly moved. The valence-band top and the gap of 1.15 eV are DD-RSH-CAM's by our DFT code for the crystal's own cell, whose atoms were relaxed likewise, but on a k-mesh and with its symmetry kept. That hardly changed the gap. DD-RSH-CAM's share of exact exchange falls from 100% at short range to 9% at long range, which is the inverse of the crystal's electronic permittivity, and is half way between at 0.4 Å.", "At each structure's end our DFT code searched for a lower electronic state, with the net spin free. The atoms were held in that search, so it can miss a state that is lower only once they have moved. For the states that count it found none more than 0.03 eV lower.", "With r²SCAN+rVV10, VASP also relaxed the states that are stable or nearly so in a larger supercell, of 96 atoms whose images lie 14.6 Å apart, and corrected them likewise. That changed their energies by 0.00 eV at +1. In that cell they and the perfect crystal were last relaxed with four k-points in place of one, which by itself changed their energies by up to 0.01 eV. DD-RSH-CAM wasn't run in that cell, and its energies at those charges are given the same changes. Any other charge takes the change of the nearest one that was repeated.", "As the Fermi level rises through the gap, the defect's charge goes from +1 to 0. (+1/0) is shallow: no deeper state of its electron was found, and a hydrogen-like model with a calculated band mass of 0.076 free-electron masses binds it by under 0.01 eV. No negative state was found to be stable in the gap.", "Counting from the valence-band top, the study from r²SCAN+rVV10's energies, in HSE06's gap of 1.0 eV, has (+1/0) shallow, under 0.01 eV from the conduction-band bottom by a hydrogen-like model.", "At a charge of +1, it has 4 As at 2.66 Å, 2 Al at 3.01 to 3.04 Å and 4 In at 3.05 Å.", "The defect's own relaxation in DD-RSH-CAM gained 0.01 eV at +1, 0.01 eV at 0 and 0.02 eV at −1.", "Where Ag has a partly filled d or f shell, its levels are less sure, since its starting structures and spins come from semilocal functionals, and a hybrid too can misplace such a shell.", "A shallow level's depth isn't the hybrid's own, since the model takes the mass and permittivity that the study in r²SCAN used."]}, "run_times": ["HSE06 single point, with a search for lower states, in our DFT code (48 atoms): 197 s on 8 vCPUs (AMD EPYC).", "HSE06 relaxation, with a search for lower states, in our DFT code, 4 runs (48 to 49 atoms): 168 to 497 s each on 8 vCPUs (AMD EPYC, Intel Xeon).", "HSE06 band edges of the host in our DFT code, 2 runs (8 atoms): 11 to 29 s each on 16 vCPUs (AMD EPYC, Intel Xeon).", "HSE06 relaxation of the host's own cell in our DFT code (8 atoms): 22 s on 8 vCPUs (Intel Xeon).", "DD-RSH-CAM single point, with a search for lower states, in our DFT code (48 atoms): 288 s on 8 vCPUs (Intel Xeon).", "DD-RSH-CAM relaxation, with a search for lower states, in our DFT code, 4 runs (48 to 49 atoms): 293 to 607 s each on 8 vCPUs (AMD EPYC, Intel Xeon).", "DD-RSH-CAM band edges of the host in our DFT code, 2 runs (8 atoms): 16 to 19 s each on 16 vCPUs (AMD EPYC, Intel Xeon).", "DD-RSH-CAM relaxation of the host's own cell in our DFT code (8 atoms): 57 s on 8 vCPUs (Intel Xeon).", "HSE06 single point of a reference in our DFT code (1 atoms): 9 s on 8 vCPUs (AMD EPYC).", "r²SCAN+rVV10 single point, with a search for lower states, in our DFT code, 2 runs (48 to 49 atoms): 42 to 82 s each on 8 vCPUs (AMD EPYC, Intel Xeon).", "r²SCAN+rVV10 single point of a reference in our DFT code (1 atoms): 4 s on 8 vCPUs (AMD EPYC)."]}